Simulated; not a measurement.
{"formula": "La2Ni2SbAs", "space_group": "P-6m2", "property": "surface energy and work function", "of": {"face": "(1 0 -1 2)", "terminations": ["NiSb, with La at 0.39 Å beneath it as cut", "NiAs, with La at 0.39 Å beneath it as cut"]}, "method": {"name": "r²SCAN on a slab", "program": "dft", "known_error": "In our r²SCAN tests, work functions were 0.2 eV too low on average and up to 0.7 (37 faces of 16 crystals), and five elements' mean surface energies within 21% of measurement; compounds' are untested."}, "notes": ["The slab has no spin, so any moment that Ni would take up at the face is left out.", "The surface stress is rough: in our test on one face of a metal, it went from 0.8 to 1.9 N/m with the mesh and the thickness.", "The cut breaks 12.5 La–Ni (3.18 to 3.32 Å), 6.3 La–As (3.18 Å), 6.3 La–Sb (3.32 Å), 2.1 La–La (4.00 Å), 2.1 Ni–As (2.47 Å) and 2.1 Ni–Sb (2.47 Å) bonds per nm², for the two new faces together.", "The slab's two sides differ, so its energy and stress are their means, and any pair of numbers is in the order of the terminations.", "The slab is bare and stoichiometric. A learned potential (PET-OMat) chose its cut and starting positions, from which r²SCAN relaxed it, with its middle held. A reconstruction may have been missed, and no other thickness was tried.", "The values leave out spin–orbit coupling."], "caution": "Some of these results are doubtful; see the notes after them.", "values": {"mean_surface_energy_J_per_m2": 0.96, "work_function_eV": [3.4, 3.35], "mean_tensile_surface_stress_averaged_over_directions_N_per_m": 0.8, "outer_atoms_move_out_from_slab_middle_A": [{"Sb": 0.06, "Ni": -0.57}, {"Ni": -0.56, "As": -0.23}]}, "structure": {"cell": {"a": 4.272, "c": 8.443}, "sites": [["La", "2g", 0, 0, 0.2369], ["Ni", "1c", "1/3", "2/3", 0], ["Ni", "1f", "2/3", "1/3", 0.5], ["Sb", "1d", "1/3", "2/3", 0.5], ["As", "1e", "2/3", "1/3", 0]], "relaxed_in": "r²SCAN", "starting_structure": "a calculated one from the Open Quantum Materials Database", "slab": {"atoms": 30, "thickness_A": 13.9, "surface_cell": {"a": 4.27, "b": 11.23, "gamma": 90.0}}}, "ground_state": {"method": "r²SCAN", "program": "dft", "energy_above_hull_meV_per_atom": 71, "magnetic_order": "none"}, "notes_on_the_results": {"notes": ["Those differ slightly, which adds to the error of any difference between the runs, and can by itself fail a check."]}, "run_times": {"this_property": ["The learned potential PET-OMat, first guess at the structure, which DFT may not use (6 atoms): 11 s on 4 vCPUs (AMD EPYC).", "The learned potential PET-OMat, screening and relaxations of candidate slabs, 3 runs (at most 112 atoms): from 22 s (1 face) to 4.8 min (13 faces) on 16 vCPUs, summing to 6.2 min.", "r²SCAN relaxation in a fixed cell, 4 runs (cell with vacuum): from 38 s (12 atoms, 81 k-points, 5 steps) to 5.5 min (60 atoms, 20 k-points, 5 steps) on 16 vCPUs (Intel Xeon), summing to 13 min.", "r²SCAN single point, 5 runs: from 37 s (12 atoms, 832 k-points) to 10 min (60 atoms, 42 k-points, cell with vacuum) on 16 vCPUs, summing to 16 min.", "r²SCAN single point, 4 runs: from 43 s (6 atoms, 1,352 k-points) to 4.9 min (6 atoms, 1,560 k-points) on 4 vCPUs (Intel Xeon), summing to 12 min.", "r²SCAN relaxation in a fixed cell (24 atoms, 45 k-points, cell with vacuum, 7 steps): 5.5 min on 16 vCPUs (AMD EPYC).", "r²SCAN single point (24 atoms, 104 k-points, cell with vacuum): 5.3 min on 16 vCPUs (Intel Xeon).", "Together these used 13 vCPU-hours.", "These runs were for 5 cuts of its faces together."]}}